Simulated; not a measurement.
{"formula": "Rb3GaO3", "space_group": "C2/m", "property": "band gap under pressure", "method": {"name": "r²SCAN, from cells of slightly less and more volume with the shape and atoms relaxed, at 0 K", "program": "dft", "known_error": "In our tests of r²SCAN on nine mostly stiff crystals without moments, the gap's dE/d ln V was on average 1.0 eV from the measured one and its dE/dP 7 meV per GPa, though a soft crystal's error per GPa can be many times that."}, "notes": ["The remaining notes are on the crystal's structure and ground state.", "The gap in r²SCAN is typically 20 to 30% too narrow, by our tests."], "values": {"gap_slope_with_pressure_meV_per_GPa": 112, "gap_slope_with_log_volume_eV": -4.32, "least_direct_gap_slope_with_log_volume_eV": -4.32, "hydrostatic_bulk_modulus_GPa": 38.7}, "structure": {"cell": {"a": 7.403, "b": 11.461, "c": 6.795, "beta": 103.7}, "sites": [["Rb", "4g", 0, 0.1935, 0], ["Rb", "4h", 0, 0.2624, 0.5], ["Rb", "4i", 0.3719, 0, 0.1539], ["Ga", "4i", 0.1644, 0, 0.6483], ["O", "4i", 0.097, 0, 0.356], ["O", "8j", 0.2163, 0.368, 0.2342]], "relaxed_in": "r²SCAN", "starting_structure": "a calculated one from the Materials Project"}, "ground_state": {"method": "r²SCAN", "program": "dft", "energy_above_hull_meV_per_atom": 0, "band_gap_eV": 3.15, "magnetic_order": "none"}, "notes_on_the_results": {"notes": ["With 2% less and more volume (steps of 0.02 in ln V), and the shape and atoms relaxed, the pressure changes by +0.82 and −0.73 GPa, which is a bulk modulus of 38.7 GPa. Each 1% of volume changes a by 0.16%, b by 0.45% and c by 0.38%, and the angles too.", "The r²SCAN gap changes by +87 meV when squeezed and by −86 meV when stretched, so dE/d ln V is −4.32 eV and dE/dP is 111.5 meV per GPa.", "The gap stays direct, so the least direct gap has nearly the same slope."]}, "run_times": {"this_property": ["r²SCAN relaxation in a fixed cell, 7 runs (14 atoms, 150 k-points): from 11 s (2 steps) to 22 s (4 steps) on 16 vCPUs (AMD EPYC), summing to 1.9 min.", "r²SCAN single point with band energies, 3 runs (14 atoms, 36 k-points, bands at 44 k-points): 21 to 22 s each on 4 vCPUs (AMD EPYC), summing to 64 s.", "Together these used 35 vCPU-minutes."]}}